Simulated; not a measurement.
{"formula": "Cu2P2O7", "space_group": "C2/m", "property": "surface energy and band edges", "of": {"face": "(1 1 0)", "termination": "O, with O at 0.11 Å and Cu at 0.34 Å beneath it as cut"}, "method": {"name": "r²SCAN on a slab, with HSE06 for the band edges that are marked so", "program": "dft", "known_error": "Magnets with a gap are untested, and on ten faces of other crystals ionisation energies were on average 0.8 eV too low in r²SCAN and 0.4 eV off in HSE06, and up to 1.7 and 1.1 too low."}, "notes": ["The slab was started in the crystal's magnetic order, and no other was tried at the face.", "The band edges are the crystal's own, and leave out the face's states in the gap.", "The moments are sizes, for each element's outermost atoms, however deep those lie. Each is within a sphere whose radius is about 0.4 of its atom's shortest bond, so a change in that bond at the face changes the value by that alone.", "The cut breaks 8.4 Cu–O (1.98 Å) bonds per nm², besides 8.4 Cu–O (2.63 Å) contacts, for the two new faces together.", "The slab's atoms weren't shaken in DFT, so any distortion that orders the orbitals at the face may have been missed. In our tests with a U on six faces whose ions have a choice of orbitals, shaking lowered two surface energies, by 12 and 23%.", "The slab is bare and stoichiometric. A learned potential (PET-OMat) chose its cut and starting positions, from which r²SCAN relaxed it, with its middle held. A reconstruction may have been missed.", "The remaining notes are on the crystal's structure and ground state.", "r²SCAN can choose the wrong magnetic order, or give one to a crystal that really has none."], "caution": "The crystal's structure or ground state is in some doubt; see the notes after the results.", "values": {"surface_energy_J_per_m2": 0.55, "ionisation_energy_eV": 6.82, "electron_affinity_eV": 5.24, "ionisation_energy_hse06_eV": 8.01, "electron_affinity_hse06_eV": 3.77, "gap_at_face_eV": 0.95, "empty_surface_states_below_conduction_bottom_eV": 0.63, "tensile_surface_stress_averaged_over_directions_N_per_m": 1.9, "outer_atoms_move_out_from_slab_middle_A": {"O": -0.01}, "moment_within_spheres_of_topmost_atoms_μB": {"Cu": 0.65}, "their_moment_within_spheres_in_the_crystal_μB": {"Cu": 0.71}}, "structure": {"cell": {"a": 6.947, "b": 8.122, "c": 4.576, "beta": 110.08}, "sites": [["Cu", "4g", 0, 0.3118, 0], ["P", "4i", 0.199, 0, 0.4085], ["O", "2c", 0, 0, 0.5], ["O", "4i", 0.3786, 0, 0.7223], ["O", "8j", 0.2018, 0.1551, 0.2275]], "relaxed_in": "r²SCAN", "starting_structure": "a calculated one from the Materials Project", "slab": {"atoms": 88, "thickness_A": 20.3, "surface_cell": {"a": 4.58, "b": 10.65, "gamma": 78.1}}}, "ground_state": {"method": "r²SCAN", "program": "dft", "energy_above_hull_meV_per_atom": 0, "magnetic_order": "antiferromagnetic"}, "notes_on_the_results": {"notes": ["The remaining notes are on the crystal's structure and ground state.", "Without a U, the gap in r²SCAN of a compound with moments on an open d shell can be several times too narrow."]}, "run_times": {"this_property": ["The learned potential PET-OMat, first guess at the structure, which DFT may not use (22 atoms): 9 s on 4 vCPUs (AMD EPYC).", "The learned potential PET-OMat, screening and relaxations of candidate slabs, 4 runs: from 3.3 min (at most 96 atoms, 1 face) to 13 min (at most 200 atoms, 5 faces) on 16 vCPUs (AMD EPYC), summing to 29 min.", "r²SCAN relaxation in a fixed cell, 6 runs (spin-polarised, cell with vacuum): from 38 s (66 atoms, 6 k-points, 8 steps) to 5.9 min (110 atoms, 12 k-points, 7 steps) on 16 vCPUs, summing to 13 min.", "r²SCAN single point, 12 runs (spin-polarised): from 5 s (22 atoms, 54 k-points) to 3.0 min (88 atoms, 21 k-points, cell with vacuum) on 16 vCPUs, summing to 11 min.", "r²SCAN single point with band energies, 3 runs (spin-polarised, cell with vacuum): from 97 s (88 atoms, 21 k-points, bands at 22 k-points) to 6.2 min (110 atoms, 20 k-points, bands at 17 k-points) on 16 vCPUs, summing to 9.4 min.", "r²SCAN single point with band energies (22 atoms, 45 k-points, bands at 1 k-point, spin-polarised): 18 s on 4 vCPUs (Intel Xeon).", "HSE06 single point with band energies (22 atoms, 45 k-points, bands at 4 k-points, spin-polarised): 26 s on 16 vCPUs (AMD EPYC).", "HSE06 single point, 3 runs (66 atoms, spin-polarised, cell with vacuum): from 3.1 min (6 k-points) to 9.3 min (8 k-points) on 16 vCPUs, summing to 16 min.", "Together these used 21 vCPU-hours.", "These runs were for 3 cuts of its faces together."]}}